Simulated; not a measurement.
{"formula": "BaBi2F8", "space_group": "C2/m", "property": "surface energy and band edges", "of": {"face": "(0 0 1)", "termination": "half a plane of BaF2, with F at 0.89 Å beneath it as cut"}, "method": {"name": "r²SCAN on a slab, with HSE06 for the band edges that are marked so", "program": "dft", "known_error": "In our tests on ten faces, ionisation energies were on average 0.4 eV off in HSE06 and 0.8 in r²SCAN, and up to 1.1 and 1.7 too low (MgO), and seven faces' affinities 0.3 and 0.4 eV off on average, and up to 0.9 and 1.2; the surface energy is untested."}, "notes": ["The cut leaves half of one plane on each side, and a face that ends in a whole plane can have very different values.", "The cut breaks 12.9 Ba–F (2.73 to 2.97 Å) and 5.1 Bi–F (2.32 Å) bonds per nm², for the two new faces together.", "The slab is bare and stoichiometric. A learned potential (PET-OMat) chose its cut and starting positions, from which r²SCAN relaxed it, with its middle held. A reconstruction may have been missed.", "The remaining notes are on the crystal's structure and ground state.", "Without spin–orbit coupling, the gap in r²SCAN of a compound of Pb, Bi or Po can be far wider than the real one, as it is in PbTe and Bi₂Te₃.", "With spin–orbit coupling a gap in r²SCAN is usually too narrow, so it needn't be nearer the real one than the gap without."], "structure": {"cell": {"a": 7.189, "b": 10.806, "c": 4.374, "beta": 100.86}, "sites": [["Ba", "2a", 0, 0, 0], ["Bi", "4h", 0, 0.3235, 0.5], ["F", "4g", 0, 0.2511, 0], ["F", "4i", 0.3826, 0, 0.2082], ["F", "8j", 0.1857, 0.1365, 0.5649]], "relaxed_in": "r²SCAN", "starting_structure": "a calculated one, made by putting other elements into a structure from the Materials Project or the Crystallography Open Database and relaxing it with the learned potential PET-OMat", "slab": {"atoms": 110, "thickness_A": 21.5, "surface_cell": {"a": 6.49, "b": 12.06, "gamma": 97.0}}}, "values": {"surface_energy_J_per_m2": 0.43, "ionisation_energy_eV": 6.76, "electron_affinity_eV": 1.89, "ionisation_energy_hse06_eV": 7.38, "electron_affinity_hse06_eV": 1.65, "gap_at_face_eV": 4.87, "tensile_surface_stress_averaged_over_directions_N_per_m": -0.1, "outer_atoms_move_out_from_slab_middle_A": {"F": -0.11, "Ba": -0.42}}, "ground_state": {"method": "r²SCAN", "program": "dft", "energy_above_hull_meV_per_atom": 4, "magnetic_order": "none"}, "notes_on_the_results": {"notes": ["The values leave out spin–orbit coupling, which takes the crystal's gap from 4.87 to 4.12 eV, and can move both band edges.", "Another cut of this face gives 0.45 J/m², as the mean of its two sides."]}, "run_times": {"this_property": ["The learned potential PET-OMat, first guess at the structure, which DFT may not use (11 atoms): 10 s on 4 vCPUs (AMD EPYC).", "The learned potential PET-OMat, screening and relaxations of candidate slabs, 3 runs (at most 128 atoms): from 1.7 min (1 face) to 8.2 min (14 faces) on 16 vCPUs, summing to 12 min.", "r²SCAN relaxation in a fixed cell, 8 runs (cell with vacuum): from 14 s (22 atoms, 12 k-points, 6 steps) to 70 s (110 atoms, 6 k-points, 6 steps) on 16 vCPUs (AMD EPYC), summing to 4.3 min.", "r²SCAN single point, 7 runs: from 9 s (11 atoms, 70 k-points) to 35 s (33 atoms, 10 k-points, cell with vacuum) on 4 vCPUs (AMD EPYC), summing to 2.0 min.", "r²SCAN single point, 10 runs: from 8 s (22 atoms, 48 k-points) to 83 s (110 atoms, 8 k-points, cell with vacuum) on 16 vCPUs (AMD EPYC), summing to 4.2 min.", "r²SCAN single point with band energies, 4 runs (cell with vacuum): from 35 s (33 atoms, 20 k-points, bands at 35 k-points) to 2.8 min (110 atoms, 8 k-points, bands at 17 k-points) on 16 vCPUs (AMD EPYC), summing to 5.0 min.", "r²SCAN single point with band energies, 2 runs (11 atoms, bands at 1 k-point): 5 s (45 k-points) and 6 s (36 k-points) on 4 vCPUs (AMD EPYC).", "HSE06 single point with band energies (11 atoms, 36 k-points, bands at 5 k-points): 15 s on 16 vCPUs (AMD EPYC).", "HSE06 single point, 4 runs (cell with vacuum): from 20 s (22 atoms, 6 k-points) to 45 s (66 atoms, 2 k-points) on 16 vCPUs (AMD EPYC), summing to 2.3 min.", "Together these used 7.6 vCPU-hours.", "These runs were for 4 cuts of its faces together."]}}